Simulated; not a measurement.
{"formula": "CsHF2", "space_group": "I4/mcm", "property": "Seebeck coefficient against doping and temperature", "of": {"carriers": "electrons"}, "method": {"name": "Boltzmann equation at a constant relaxation time, on r²SCAN's bands with spin–orbit coupling", "program": "The DFT code and BoltzTraP2 26.3.1", "known_error": "In our only tests with gaps over 1 eV in r²SCAN, on three oxides and TiCoSb, whose gaps reach 2.2 eV, it fell short of all 14 measured coefficients, typically by a third."}, "notes": ["BoltzTraP2 interpolated the bands from 78 k-points that symmetry leaves distinct, and misses further points near the edges by about 1 meV.", "Each mass is that of one parabolic band with as many electrons and the same conductivity or Seebeck coefficient.", "The values without an axis are for grains of all orientations side by side.", "While one sign of carrier conducts, the coefficient depends on how the relaxation time changes with energy, and not on its length. The second set of values has scattering in proportion to the density of states, which in doped crystals missed measurements by more, nearly always falling short, and sometimes had the wrong sign.", "The highest power factor is sought among the dopings of 10¹⁷ to 10²¹ per cm³ that give the coefficient the carriers' own sign, and leave the Fermi level within 0.5 eV of the gap.", "Doping only moves the Fermi level in the static crystal's bands, which is crude at 10²¹ per cm³. Phonon drag and polarons are left out, and whether the crystal can be so doped or so heated isn't calculated.", "The remaining notes are on the crystal's structure and ground state.", "The gap of a halide in r²SCAN is typically 25 to 35% too narrow, by our tests."], "caution": "Some of these results are doubtful; see the notes after them.", "values": {"net_doping_per_cm3": [1e+18, 1e+19, 1e+20, 1e+21], "seebeck_coefficient_microvolt_per_K": {"300 K": [-411, -220, -72, null], "600 K": [-501, -305, -129, null], "900 K": [-554, -358, -172, null]}, "seebeck_coefficient_with_scattering_by_density_of_states_microvolt_per_K": {"300 K": [-362, -176, -47, null], "600 K": [-453, -259, -92, null], "900 K": [-505, -308, -129, null]}, "seebeck_coefficient_by_axis_microvolt_per_K": {"a": {"300 K": [-411, -220, -72, null], "600 K": [-501, -305, -130, null], "900 K": [-554, -358, -172, null]}, "c": {"300 K": [-411, -219, -72, null], "600 K": [-501, -305, -129, null], "900 K": [-554, -357, -172, null]}}, "conductivity_over_relaxation_time_1e18_per_ohm_m_s": {"300 K": [0.054, 0.53, 5.2, null], "600 K": [0.052, 0.52, 5.1, null], "900 K": [0.051, 0.51, 5.0, null]}, "conductivity_over_relaxation_time_by_axis_1e18_per_ohm_m_s": {"a": {"300 K": [0.06, 0.6, 5.8, null], "600 K": [0.059, 0.58, 5.7, null], "900 K": [0.057, 0.57, 5.6, null]}, "c": {"300 K": [0.041, 0.4, 3.9, null], "600 K": [0.04, 0.39, 3.8, null], "900 K": [0.038, 0.38, 3.8, null]}}, "fermi_level_above_the_conduction_band_bottom_eV": {"300 K": [-0.06, 0.01, 0.14, null], "600 K": [-0.17, -0.05, 0.13, null], "900 K": [-0.31, -0.12, 0.1, null]}, "conductivity_mass_in_electron_masses": {"300 K": [0.53, 0.53, 0.55, null], "600 K": [0.54, 0.54, 0.56, null], "900 K": [0.55, 0.55, 0.57, null]}, "seebeck_mass_in_electron_masses": {"300 K": [0.53, 0.53, 0.53, null], "600 K": [0.53, 0.53, 0.54, null], "900 K": [0.53, 0.54, 0.54, null]}, "highest_power_factor_over_relaxation_time_1e10_W_per_m_K2_s": {"300 K": 3.1, "600 K": 8.5, "900 K": 15}, "doping_at_that_power_factor_per_cm3": {"300 K": 3e+19, "600 K": 1e+20, "900 K": 2e+20}, "seebeck_coefficient_at_that_power_factor_microvolt_per_K": {"300 K": -130, "600 K": -132, "900 K": -135}, "gap_of_these_bands_eV": 7.3}, "structure": {"cell": {"a": 6.116, "c": 7.815}, "sites": [["Cs", "4a", 0, 0, 0.25], ["H", "4d", 0, 0.5, 0], ["F", "8h", 0.1316, 0.6316, 0]], "relaxed_in": "r²SCAN", "starting_structure": "a calculated one from the Materials Project"}, "ground_state": {"method": "r²SCAN", "program": "dft", "energy_above_hull_meV_per_atom": 0, "magnetic_order": "none"}, "notes_on_the_results": {"notes": ["The bands have a gap of 7.30 eV, against a gap of 7.33 eV without spin–orbit coupling.", "Within 0.3 eV of their bottom, the conduction bands have minima at Γ (one valley).", "A null Seebeck coefficient at one doping is where the Fermi level would lie over 0.5 eV beyond the gap, which wasn't calculated."]}, "run_times": {"this_property": ["r²SCAN+SOC single point with band energies, 2 runs (8 atoms, 75 k-points): 6 s (bands at 40 k-points) and 7 s (bands at 39 k-points) on 16 vCPUs (AMD EPYC).", "r²SCAN+SOC single point with band energies (8 atoms, 75 k-points, bands at 19 k-points): 10 s on 4 vCPUs (AMD EPYC).", "BoltzTraP2, band interpolation and Boltzmann transport (8 atoms, 11 bands, 78 irreducible k-points): 9 s on 4 vCPUs (Intel Xeon).", "BoltzTraP2, band interpolation and search for valleys (8 atoms, 11 bands, 78 irreducible k-points): 3 s on 4 vCPUs (AMD EPYC).", "Together these used 4.9 vCPU-minutes."]}}